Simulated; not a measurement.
{"subject": "Diffusion of one Co adatom on Ru(0001) with In in a quarter of its top layer", "series": ["Adatoms on Ru(0001) with In in a quarter of its top layer, in which the adatom changes", "Co adatoms on Ru(0001), with a solute in a quarter of its top layer, in which the solute changes"], "substrate": "The cell has In₄Ru₆₀ and one adatom, in 10.76 × 10.76 Å at 60°, and is 21.9 Å high. It was cut from the hcp crystal (a = 2.691 Å in PBEsol, and r²SCAN+rVV10's c/a of 1.577), with close-packed rows along x, and its lowest 32 atoms are held. The added element's arrangement is a chosen model, p(2×2), and wasn't compared with others, such as mixed, clustered or misfitted ones. The clean slab was relaxed in each semilocal method, also from one random shake, after which it distorted by up to 0.12 Å in RPBE (which lowers the cell by 0.02 eV). Each method keeps its own lowest structure, and the others' began from r²SCAN+rVV10's. No other reconstruction was tried, whatever the real face does.", "method": {"PBEsol": "Plane-wave PAW in the DFT code, with a cutoff of 420 eV (the middle of a smooth one), 3 × 3 k-points centred on Γ, Gaussian smearing of 0.15 eV extrapolated to zero, and a dipole correction. Spin is collinear, with a free moment. Each site and saddle is converged to 0.03 eV/Å on DFT's own forces, and each saddle's DFT curvature along its path is negative or nearly zero, unless a doubt says otherwise. Forces had an SCF tolerance of 1e-6 eV an atom, which is looser than the default. Each energy had the default, and the program's search for lower electronic states. In a magnetic slab that search keeps the order of the slab's moments.", "r²SCAN+rVV10": "Converged in the same way at its own lattice constant (+0.2%), with a cutoff of 510 eV. Its points began at PBEsol's, and it had no search of its own for other sites or paths.", "RPBE": "Converged in the same way at its own lattice constant (+1.6%), with a cutoff of 420 eV. Its points began at PBEsol's, and it had no search of its own for other sites or paths.", "search": "The learned potential PET-OMat-S v1.0.0, corrected to this case's 33 PBEsol points, proposed the structures. From 9 unlike places it found 2 sites and traced 1 path between sites, and 5 exchanges with one surface atom, of which DFT followed the lowest if it came within about 0.6 eV of the hops. Every energy here is DFT's, but which sites a saddle joins, and the stability of each point in other directions, rest on that corrected potential.", "left_out": "The energies have no zero-point or thermal part, and no spin–orbit coupling. The cell is neutral, and the surface has no defects but those named."}, "known_errors": ["No measurement on a strained, capped, alloyed or partly covered metal was compared. Against 87 measured barriers on flat faces, mostly of metals, r²SCAN+rVV10's median error is 26% (0.08 eV), more often too high than too low, which misses our mark of 20%. Between cases that share an adatom or a substrate and differ by over 0.1 eV, it has the right order in 169 of 186 pairs, with a mean error of 47% of the mean difference. The measurements have errors too, and those of different laboratories sometimes differ severalfold. On the 67 that all three have, the median errors are 25% in r²SCAN+rVV10, 26% in PBEsol and 19% in RPBE.", "Against 26 measured adsorption energies of metal atoms, nearly all on metals, r²SCAN+rVV10's median error is 26% (0.53 eV; always guessing the measured median gives 15%), and it binds too strongly in 21. That misses our mark of 10%.", "A harder search from other starts, begun on another potential, was made for 24 random cases of this sort. It changed none of 31 barriers by over 0.03 eV, and 2 more had a value in only one of the searches. Rearranged structures are only met by chance, and it met one over 0.1 eV below the usual search's lowest in 1 of those cases. In one its lowest site was 1.6 eV (20%) higher.", "In 15 random cases on flat metals, two more layers with a finer k-mesh and more vacuum changed barriers by a mean of 0.01 eV (2% of their mean size) and at most 0.03 eV, and adsorption energies by a mean of 0.04 eV (1% or less of their mean size) and at most 0.14 eV. In 1 case the larger cell gave no barrier. In one more the two cells' lowest sites were unlike structures, 2.8 eV apart.", "In 11 random cases on flat metals, a wider cell changed barriers by a mean of 0.01 eV (3% of their mean size) and at most 0.07 eV, and adsorption energies by a mean of 0.04 eV (1% of their mean size) and at most 0.11 eV. In one more the two cells' lowest sites were unlike structures, 1.1 eV apart."], "meanings": "An adsorption energy is from the clean slab and the free atom, and is negative where the atom binds. A barrier for hopping is the highest saddle on the lowest route that was found from the adatom's lowest site to a copy of it, less that site's energy. A structure counts as rearranged, and not as a site, if an atom of the slab has left its place, or if the adatom lies over 2 Å below where it would touch the slab from above (by covalent radii). In an exchange the adatom takes a surface atom's place, and that atom becomes the adatom. Its barrier also counts from the lowest site.", "doubts": ["Some of these results are doubtful; see the notes after them."], "energies_eV": {"barrier for hopping, in the easiest direction": {"PBEsol": 1.135, "r²SCAN+rVV10": 0.749, "RPBE": 0.959}, "barrier for exchange with a surface atom": {"PBEsol": 1.704, "r²SCAN+rVV10": 1.701, "RPBE": 1.46}, "adsorption energy": {"PBEsol": -4.735, "r²SCAN+rVV10": -3.837, "RPBE": -3.444}}, "agreement_between_methods": ["The barrier for hopping spans 0.386 eV among these 3 methods, or 41% of their mean size.", "The adsorption energy spans 1.291 eV among these 3 methods, or 32% of their mean size.", "Of the easiest hop and exchange, the easiest hop is lower in PBEsol, r²SCAN+rVV10 and RPBE.", "They agree on the sign of each energy that more than one of them gives."], "rates_per_second": {"about": "At 25, 100, 250 and 400 °C, for crossing one copy of that saddle from the site that its barrier counts from, by transition-state theory with no tunnelling or recrossing. Every method takes PBEsol's prefactors, which treat the adatom alone, on a held slab, as a quantum harmonic oscillator. The prefactors haven't been checked against measurements, and an error of 0.1 eV in a barrier changes a rate 49-fold at 25 °C and 5.6-fold at 400 °C.", "hopping, in the easiest direction": {"prefactor": "3.8e12, 3.8e12, 3.8e12, 3.8e12 (from vibrations of 4.2, 4.2 and 6.3 THz at the site, and 4.2 and 7.0 THz across the saddle)", "PBEsol": "2.5e-7, 1.8e-3, 4.4e1, 1.2e4", "r²SCAN+rVV10": "8.4e-1, 2.9e2, 2.3e5, 9.4e6", "RPBE": "2.4e-4, 4.3e-1, 2.2e3, 2.5e5", "fastest_over_slowest": "3.3e6, 1.6e5, 5.2e3, 7.8e2"}, "exchange with a surface atom": {"prefactor": "3.8e12, 3.8e12, 3.8e12, 3.8e12 (assumed to be that for hopping in the easiest direction, so these rates may be tenfold off or more)", "PBEsol": "6.0e-17, 3.7e-11, 1.5e-4, 6.6e-1", "r²SCAN+rVV10": "6.8e-17, 4.1e-11, 1.6e-4, 7.0e-1", "RPBE": "8.0e-13, 7.3e-8, 3.3e-2, 4.5e1", "fastest_over_slowest": "1.3e4, 2.0e3, 2.2e2, 67"}}, "routes_in_PBEsol": {"barrier for hopping, in the easiest direction": "Routes of this height span the whole plane. On the corrected potential one of them has 2 moves, of 3.1 and 3.1 Å, and advances by (-5.4, 0.0) Å.", "barrier for exchange with a surface atom": "On the corrected potential the In atom that is pushed out ends 6.0 Å from where the adatom was."}, "sites_and_saddles_in_PBEsol": {"lowest site": {"place": "an hcp hollow (above an atom of the second layer)", "nearest_neighbours_A": "3 Ru at 2.32", "height_over_the_clean_slab's_outermost_atom_A": 0.96, "most_displaced_atom_of_the_slab": "Ru, by 0.16 Å", "adatom's_Bader_charge_e": 0.04, "adatom's_Hirshfeld_moment_muB": 1.62, "cell's_moment_muB": 2.05, "change_in_the_work_function_eV": -0.25, "atoms_around_the_adatom_A": "Co 0.00 0.00 0.00; Ru -1.47 -0.84 -1.58; Ru 1.47 -0.84 -1.58; Ru 0.00 1.69 -1.58; In 0.00 -3.11 -0.88; In -2.70 1.56 -0.88; In 2.70 1.57 -0.89; Ru 0.00 0.00 -3.64"}, "saddle of the hop": {"energy_over_the_lowest_site_eV": 1.135, "place": "0.6 Å from a bridge", "nearest_neighbours_A": "1 Ru at 2.17, 1 In at 2.53", "height_over_the_clean_slab's_outermost_atom_A": 1.31, "most_displaced_atom_of_the_slab": "In, by 0.23 Å", "adatom's_Bader_charge_e": 0.08, "adatom's_Hirshfeld_moment_muB": 1.69, "cell's_moment_muB": 1.54, "change_in_the_work_function_eV": -0.34, "adatom's_rough_share_of_the_motion_along_the_path": 0.94, "atoms_around_the_adatom_A": "Co 0.00 0.00 0.00; Ru -0.41 0.64 -2.04; In 1.07 -1.88 -1.31; Ru 2.20 0.61 -1.90; Ru -1.65 -1.64 -1.94; In -1.67 2.90 -1.21; Ru 1.01 3.02 -1.98; Ru -3.16 0.66 -1.94; Ru -0.37 -0.93 -4.05"}, "saddle of the exchange": {"energy_over_the_lowest_site_eV": 1.704, "nearest_neighbours_A": "2 Ru at 2.24, 1 In at 2.44", "height_over_the_clean_slab's_outermost_atom_A": 0.59, "most_displaced_atom_of_the_slab": "In, by 1.56 Å, with its neighbours 1 Co at 2.44, 2 Ru at 2.65 Å", "adatom's_Bader_charge_e": 0.02, "adatom's_Hirshfeld_moment_muB": 1.39, "cell's_moment_muB": 1.71, "change_in_the_work_function_eV": -0.24, "adatom's_rough_share_of_the_motion_along_the_path": 0.76, "atoms_around_the_adatom_A": "Co 0.00 0.00 0.00; Ru 0.19 1.85 -1.24; Ru 1.70 -0.76 -1.24; In -2.05 -1.19 0.58; Ru -2.42 1.45 -1.22; Ru 0.04 -2.82 -1.22; Ru 0.15 0.09 -3.27; Ru 2.88 1.66 -1.25; Ru -3.86 -0.67 -1.29; Ru -2.51 -3.01 -1.29; Ru -2.48 0.09 -3.32; Ru -1.16 -2.19 -3.32"}, "end of the exchange": {"nearest_neighbours_A": "1 Ru at 2.50, 2 Ru at 2.52, 2 Ru at 2.57, 2 Ru at 2.59, 2 Ru at 2.64", "height_over_the_clean_slab's_outermost_atom_A": -0.74, "most_displaced_atom_of_the_slab": "In, by 3.32 Å, with its neighbours 1 Ru at 2.71, 1 Ru at 2.72, 1 Ru at 2.87 Å", "place": "in the place of the atom that it pushed out", "adatom's_Bader_charge_e": 0.07, "adatom's_Hirshfeld_moment_muB": 0.21, "cell's_moment_muB": 0.13, "change_in_the_work_function_eV": -0.17, "atoms_around_the_adatom_A": "Co 0.00 0.00 0.00; Ru 1.31 0.75 -1.99; Ru -1.34 0.75 -2.00; Ru -0.02 -1.54 -2.00; Ru 1.27 2.24 0.08; Ru 2.57 -0.02 0.08; Ru -1.30 2.24 0.09; Ru 1.29 -2.24 0.09; Ru -2.64 0.06 0.09; Ru -1.27 -2.31 0.09; Ru -0.02 3.10 -1.97; Ru 2.68 -1.57 -1.97; Ru -2.72 -1.57 -1.96; In -2.54 -1.47 2.33; Ru -0.02 -0.01 -4.09"}, "other site 1": {"energy_over_the_lowest_site_eV": 0.221, "place": "an fcc hollow (above no atom of the second layer)", "nearest_neighbours_A": "2 Ru at 2.32, 1 Ru at 2.33", "height_over_the_clean_slab's_outermost_atom_A": 1.0, "most_displaced_atom_of_the_slab": "Ru, by 0.18 Å", "adatom's_Bader_charge_e": 0.04, "adatom's_Hirshfeld_moment_muB": 1.78, "cell's_moment_muB": 2.46, "change_in_the_work_function_eV": -0.22, "atoms_around_the_adatom_A": "Co 0.00 0.00 0.00; Ru -1.49 0.85 -1.57; Ru 1.49 0.85 -1.57; Ru 0.00 -1.72 -1.57; In 0.00 3.10 -0.93; In -2.69 -1.57 -0.93; In 2.70 -1.57 -0.93; Ru 0.00 1.56 -3.71; Ru -1.35 -0.79 -3.71; Ru 1.36 -0.79 -3.71"}}, "clean_surface": {"work_function_eV": {"PBEsol": 4.7, "r²SCAN+rVV10": 4.74, "RPBE": 4.4}, "largest_Hirshfeld_moment_of_an_atom_muB": {"PBEsol": 0.0, "r²SCAN+rVV10": 0.62, "RPBE": 0.0}}, "free_atom": {"moment_muB": {"PBEsol": 3.0, "r²SCAN+rVV10": 3.0, "RPBE": 3.0}}, "notes_on_the_results": {"doubts": ["The clean slab is magnetic in r²SCAN+rVV10 (up to 0.62 μB on an atom), but not in PBEsol and RPBE. That magnetism may be an error of the functional, which its values then carry."]}, "run_times": ["r²SCAN+rVV10 relaxation of a bulk metal in the DFT code (2 atoms): 12 s on 8 vCPUs (AMD EPYC).", "r²SCAN+rVV10 relaxation of a clean slab (64 atoms): 971 s on 16 vCPUs (AMD EPYC).", "PBEsol relaxation of a bulk metal in the DFT code (2 atoms): 8 s on 8 vCPUs (AMD EPYC).", "PBEsol relaxation of a clean slab, 2 runs (64 atoms): 38 to 238 s each on 16 vCPUs (AMD EPYC).", "search for sites and paths on the learned potential PET-OMat-S v1.0.0 (65 atoms): 177 s on 8 vCPUs (AMD EPYC).", "PBEsol single points that steer the search in the DFT code, 8 runs (65 atoms): 88 to 330 s each on 16 vCPUs (AMD EPYC, AMD EPYC 9755, Intel Xeon, Intel Xeon 6975P-C, Intel Xeon Platinum 8488C).", "search for sites and paths on the learned potential PET-OMat-S v1.0.0, corrected to the DFT points so far, 4 runs (65 atoms): 242 to 405 s each on 8 vCPUs (AMD EPYC, Intel Xeon).", "PBEsol points that settle a minimum, and its search for lower states, in the DFT code, 3 runs (65 atoms): 229 to 507 s each on 16 vCPUs (AMD EPYC, Intel Xeon).", "PBEsol points that settle a saddle, and its search for lower states, in the DFT code, 3 runs (65 atoms): 735 to 988 s each on 16 vCPUs (Intel Xeon).", "PBEsol single point of a clean slab, with the search for lower states, in the DFT code (64 atoms): 181 s on 16 vCPUs (AMD EPYC).", "PBEsol states of a free atom in the DFT code (1 atoms): 26 s on 8 vCPUs (AMD EPYC).", "PBEsol single points for the adatom's vibrations in the DFT code, 2 runs (65 atoms): 256 to 413 s each on 16 vCPUs (AMD EPYC, Intel Xeon).", "r²SCAN+rVV10 single point of a clean slab, with the search for lower states, in the DFT code (64 atoms): 562 s on 16 vCPUs (Intel Xeon 6975P-C).", "r²SCAN+rVV10 states of a free atom in the DFT code (1 atoms): 152 s on 8 vCPUs (AMD EPYC).", "r²SCAN+rVV10 points that settle a minimum, and its search for lower states, in the DFT code, 2 runs (65 atoms): 1,996 to 2,949 s each on 16 vCPUs (Intel Xeon, Intel Xeon 6975P-C).", "r²SCAN+rVV10 points that settle a saddle, and its search for lower states, in the DFT code, 2 runs (65 atoms): 3,510 to 5,863 s each on 16 vCPUs (Intel Xeon).", "RPBE relaxation of a bulk metal in the DFT code (2 atoms): 8 s on 8 vCPUs (AMD EPYC).", "RPBE relaxation of a clean slab, 2 runs (64 atoms): 54 to 246 s each on 16 vCPUs (AMD EPYC).", "RPBE single point of a clean slab, with the search for lower states, in the DFT code (64 atoms): 253 s on 16 vCPUs (AMD EPYC).", "RPBE states of a free atom in the DFT code (1 atoms): 30 s on 8 vCPUs (AMD EPYC).", "RPBE points that settle a minimum, and its search for lower states, in the DFT code, 2 runs (65 atoms): 392 to 698 s each on 16 vCPUs (Intel Xeon 6975P-C, Intel Xeon Platinum 8488C).", "RPBE points that settle a saddle, and its search for lower states, in the DFT code, 2 runs (65 atoms): 483 to 749 s each on 16 vCPUs (Intel Xeon 6975P-C)."]}